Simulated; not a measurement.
{"formula": "AgAl4Se7", "space_group": "Pmn2_1", "property": "magnetic ground state among collinear orders", "method": {"name": "r²SCAN+rVV10", "program": "dft", "known_error": "On insulators without a U in our tests, it told rightly whether a magnet has a net moment or is an antiferromagnet in 124 of 135, missed measured ordered moments by 0.4 μB on average, and gave an order to 9 of 22 that really have none. Its competing phases and elements may have used any of our builds. Put on one zero, their energies agreed within 0.13 meV per atom in nine of ten, but about one magnetic run in fifty ended in another state."}, "notes": ["The moments are spins alone, and a site's is that within a sphere whose radius is about 0.4 of its atom's shortest bond.", "A label such as Se2 counts that element's sites, in the structure's order."], "caution": "Some of these results are doubtful; see the notes after them.", "values": {"magnetic_order": "ferromagnetic", "kind_of_order_is_decided_in_this_method": false, "net_moment_μB_per_formula_unit": 0.99, "magnetisation_T": 0.035, "site_moments_μB": {"Ag": 0.05, "Se2": 0.18, "Se3": 0.07}, "list_of_orders": [{"order": "parallel spins", "energy_meV_per_magnetic_atom": 0}, {"order": "spins opposed in none of the Se2–Se2 pairs at 5.73 Å and all at 6.89 Å", "energy_meV_per_magnetic_atom": 0.6}, {"order": "spins opposed in half of the Se2–Se2 pairs at 5.73 Å and none at 6.89 Å", "energy_meV_per_magnetic_atom": 1.4}, {"order": "spins opposed in half of the Se2–Se2 pairs at 5.73 Å and all at 6.89 Å", "energy_meV_per_magnetic_atom": 1.7}]}, "structure": {"cell": {"a": 14.908, "b": 6.892, "c": 6.449}, "sites": [["Ag", "2a", 0, 0.1673, 0], ["Al", "4b", 0.1274, 0.6727, 0.0737], ["Al", "4b", 0.2406, 0.8264, 0.5575], ["Se", "2a", 0, 0.8084, 0.9082], ["Se", "4b", 0.1102, 0.663, 0.4387], ["Se", "4b", 0.1414, 0.3606, 0.9141], ["Se", "4b", 0.2414, 0.1582, 0.4339]], "relaxed_in": "r²SCAN+rVV10", "starting_structure": "a calculated one from the Alexandria database"}, "ground_state": {"method": "r²SCAN+rVV10", "program": "dft", "energy_above_hull_meV_per_atom": 120}, "notes_on_the_results": {"notes": ["By their coarse meshes of k-points, the list's energies can be several meV off.", "The magnetic order is undecided, since the lowest states are too close to rank with confidence. One of them has opposed spins and no net moment, and the values are for another. DFT often gives a metal weak moments that the real one lacks, so this one's may not be real.", "This is the lowest state found from 15 collinear starts. The list's distances and energies, per magnetic atom, are from rougher runs with fewer k-points, on the structure relaxed from parallel spins. With the full k-points, and relaxed only where that promised a gain, the best other state lies 0.5 meV per magnetic atom higher. The list leaves out further states, from +2.0 up. The atoms that count as magnetic here are 2/7 of the Se.", "In r²SCAN+rVV10, a gap as narrow as this crystal's is often half the real one, or less."]}}